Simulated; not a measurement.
{"material": "amorphous Ba₀.₈Ga₀.₂O₀.₉₄N₀.₁ on 4H-SiC", "family": "amorphous insulators on GaN and silicon carbide", "design": {"channel": "4H-SiC", "host": "Ba", "guest": "Ga", "share": 0.2, "nitrogen": 0.1}, "what": "one periodic stack of amorphous Ba₀.₈Ga₀.₂O₀.₉₄N₀.₁ and 4H-SiC(0001), with two interfaces", "formula": "Ba36Ga9C120H24N5O54Si120", "method": "Quenched from the melt with the learned potential PET-MAD, and partly relaxed in r²SCAN with the channel's inner planes held. The barriers use this stack's line-up, HSE06 edges for the channel, and dielectric-dependent PBE0 edges for the vibrating glass. The channel is two mirrored halves, whose backs are capped with hydrogen and face each other across a gap.", "check_against_measurements": {"summary": "Barriers for holes were compared with 18 photoemission values from three groups, mostly of simple oxides on GaN. A change of insulator within one group's values was 0.63 eV off, against 1.03 eV for predicting no change, but among the metal oxides alone it was hardly better than predicting no change. Barriers for electrons failed the same check (1.6 eV off, no better than no change), and oxynitrides, the interface's own dipole and the other properties are unchecked.", "properties": {"barrier for holes": {"bar": "missed, with an error in a change of 0.63 eV, where 0.5 was allowed and predicting no change gives 1.03", "least_change_taken_as_resolved": "0.65 eV"}}, "failed": {"barrier for electrons": "an error in a change of 1.63 eV, against a bar of 0.50 and 1.60 for predicting no change"}}, "known_limit": "Against 12 measured cases on GaN and SiC, ten of this method's conduction edges were within about 0.8 eV, as often high as low. MgO's was about 3 eV too low, and that of an oxide of Al and Ti 1.5 eV too high. So a change in the barrier for electrons between insulators was no better than predicting none.", "caveats": ["By our own rule, a cell is partly crystallised if its cations' strongest Bragg peak is over half a perfect crystal's. Glassy ones have 0.15 to 0.4 of it, and some lie between.", "The hybrid's gaps of these glasses can miss those of real films by about 2 eV either way. Silica's is 9.9 eV against a measured 8.9 (Afanas'ev and Stesmans, 2000), and MgO's barriers on GaN are 2.3 eV for holes and 0.1 for electrons, against a measured 1.2 and 2.8 (Supardan and colleagues, 2019)."], "quench_ps": 13.8, "partly_crystallised": false, "strongest_bragg_peak_of_the_cations": 0.339, "barriers_ev": {"electrons": -0.244, "holes": 0.053}, "r2scan_gap_at_one_k_point_ev": 0.552, "largest_force_left_ev_angstrom": 0.393, "structure_from_learned_potential": {"lattice_angstrom": [[9.228, 5.328, 0.0], [-9.228, 5.328, 0.0], [0.0, 0.0, 52.501]], "sites_fractional": [["Si", 0.0017, 0.5025, 0.5233], ["Si", 0.1665, 0.8347, 0.5221], ["Si", 0.9986, 0.0021, 0.5111], ["Si", 0.1655, 0.3346, 0.5241], ["Si", 0.3327, 0.6701, 0.5228], ["Si", 0.3313, 0.1645, 0.5234], ["Si", 0.4982, 0.5007, 0.5223], ["Si", 0.6665, 0.8374, 0.5244], ["Si", 0.5002, 0.0036, 0.5218], ["Si", 0.6697, 0.3365, 0.5238], ["Si", 0.8297, 0.6681, 0.5214], ["Si", 0.8368, 0.171, 0.5231], ["C", 0.1667, 0.6694, 0.5101], ["C", 0.3317, 0.0006, 0.51], ["C", 0.1676, 0.1694, 0.5098], ["C", 0.3314, 0.5011, 0.5111], ["C", 0.5008, 0.8359, 0.5106], ["C", 0.4987, 0.3328, 0.5111], ["C", 0.6644, 0.6691, 0.5102], ["C", 0.831, 0.0017, 0.5097], ["C", 0.6688, 0.1694, 0.5108], ["C", 0.8343, 0.5031, 0.5106], ["C", 0.9997, 0.8334, 0.5098], ["C", 0.0016, 0.3356, 0.5105], ["Si", 0.1671, 0.667, 0.4743], ["Si", 0.3336, 0.0001, 0.4742], ["Si", 0.1685, 0.1691, 0.4733], ["Si", 0.3326, 0.5005, 0.4747], ["Si", 0.4999, 0.8332, 0.4745], ["Si", 0.5003, 0.3331, 0.4748], ["Si", 0.6652, 0.6664, 0.4743], ["Si", 0.831, 0.0002, 0.4732], ["Si", 0.6672, 0.1678, 0.4746], ["Si", 0.8329, 0.4997, 0.4745], ["Si", 0.0002, 0.8316, 0.473], ["Si", 0.0004, 0.3343, 0.4746], ["C", 0.1667, 0.5, 0.4621], ["C", 0.3333, 0.8333, 0.4621], ["C", 0.1667, 1.0, 0.4621], ["C", 0.3333, 0.3333, 0.4621], ["C", 0.5, 0.6667, 0.4621], ["C", 0.5, 0.1667, 0.4621], ["C", 0.6667, 0.5, 0.4621], ["C", 0.8333, 0.8333, 0.4621], ["C", 0.6667, 1.0, 0.4621], ["C", 0.8333, 0.3333, 0.4621], ["C", 0.0, 0.6667, 0.4621], ["C", 0.0, 0.1667, 0.4621], ["Si", 0.1667, 0.5, 0.4261], ["Si", 0.3333, 0.8333, 0.4261], ["Si", 0.1667, 1.0, 0.4261], ["Si", 0.3333, 0.3333, 0.4261], ["Si", 0.5, 0.6667, 0.4261], ["Si", 0.5, 0.1667, 0.4261], ["Si", 0.6667, 0.5, 0.4261], ["Si", 0.8333, 0.8333, 0.4261], ["Si", 0.6667, 1.0, 0.4261], ["Si", 0.8333, 0.3333, 0.4261], ["Si", 0.0, 0.6667, 0.4261], ["Si", 0.0, 0.1667, 0.4261], ["C", 0.1667, 0.6667, 0.414], ["C", 0.3333, 0.0, 0.414], ["C", 0.1667, 0.1667, 0.414], ["C", 0.3333, 0.5, 0.414], ["C", 0.5, 0.8333, 0.414], ["C", 0.5, 0.3333, 0.414], ["C", 0.6667, 0.6667, 0.414], ["C", 0.8333, 0.0, 0.414], ["C", 0.6667, 0.1667, 0.414], ["C", 0.8333, 0.5, 0.414], ["C", 0.0, 0.8333, 0.414], ["C", 0.0, 0.3333, 0.414], ["Si", 0.1667, 0.6667, 0.3781], ["Si", 0.3333, 0.0, 0.3781], ["Si", 0.1667, 0.1667, 0.3781], ["Si", 0.3333, 0.5, 0.3781], ["Si", 0.5, 0.8333, 0.3781], ["Si", 0.5, 0.3333, 0.3781], ["Si", 0.6667, 0.6667, 0.3781], ["Si", 0.8333, 0.0, 0.3781], ["Si", 0.6667, 0.1667, 0.3781], ["Si", 0.8333, 0.5, 0.3781], ["Si", 0.0, 0.8333, 0.3781], ["Si", 0.0, 0.3333, 0.3781], ["C", 1.0, 0.5, 0.3662], ["C", 0.1667, 0.8333, 0.3662], ["C", 0.0, 0.0, 0.3662], ["C", 0.1667, 0.3333, 0.3662], ["C", 0.3333, 0.6667, 0.3662], ["C", 0.3333, 0.1667, 0.3662], ["C", 0.5, 0.5, 0.3662], ["C", 0.6667, 0.8333, 0.3662], ["C", 0.5, 1.0, 0.3662], ["C", 0.6667, 0.3333, 0.3662], ["C", 0.8333, 0.6667, 0.3662], ["C", 0.8333, 0.1667, 0.3662], ["Si", 1.0, 0.5, 0.3301], ["Si", 0.1667, 0.8333, 0.3301], ["Si", 0.0, 0.0, 0.3301], ["Si", 0.1667, 0.3333, 0.3301], ["Si", 0.3333, 0.6667, 0.3301], ["Si", 0.3333, 0.1667, 0.3301], ["Si", 0.5, 0.5, 0.3301], ["Si", 0.6667, 0.8333, 0.3301], ["Si", 0.5, 1.0, 0.3301], ["Si", 0.6667, 0.3333, 0.3301], ["Si", 0.8333, 0.6667, 0.3301], ["Si", 0.8333, 0.1667, 0.3301], ["C", 0.1667, 0.6667, 0.3181], ["C", 0.3333, 0.0, 0.3181], ["C", 0.1667, 0.1667, 0.3181], ["C", 0.3333, 0.5, 0.3181], ["C", 0.5, 0.8333, 0.3181], ["C", 0.5, 0.3333, 0.3181], ["C", 0.6667, 0.6667, 0.3181], ["C", 0.8333, 0.0, 0.3181], ["C", 0.6667, 0.1667, 0.3181], ["C", 0.8333, 0.5, 0.3181], ["C", 0.0, 0.8333, 0.3181], ["C", 0.0, 0.3333, 0.3181], ["H", 0.1667, 0.6667, 0.2977], ["H", 0.3333, 0.0, 0.2977], ["H", 0.1667, 0.1667, 0.2977], ["H", 0.3333, 0.5, 0.2977], ["H", 0.5, 0.8333, 0.2977], ["H", 0.5, 0.3333, 0.2977], ["H", 0.6667, 0.6667, 0.2977], ["H", 0.8333, 0.0, 0.2977], ["H", 0.6667, 0.1667, 0.2977], ["H", 0.8333, 0.5, 0.2977], ["H", 0.0, 0.8333, 0.2977], ["H", 0.0, 0.3333, 0.2977], ["Si", 0.0038, 0.5058, 0.9965], ["Si", 0.1713, 0.8371, 0.9988], ["Si", 0.0015, 0.0061, 0.999], ["Si", 0.169, 0.336, 0.9988], ["Si", 0.3424, 0.6693, 0.997], ["Si", 0.3308, 0.1644, 0.0002], ["Si", 0.5024, 0.4991, 0.0002], ["Si", 0.678, 0.8338, 0.0003], ["Si", 0.5016, 0.0021, 0.9983], ["Si", 0.6655, 0.3346, 0.9975], ["Si", 0.8353, 0.6674, 0.0094], ["Si", 0.8308, 0.1659, 0.9975], ["C", 0.1717, 0.6699, 0.0103], ["C", 0.3346, 0.9991, 0.0125], ["C", 0.1659, 0.1684, 0.0126], ["C", 0.3366, 0.5025, 0.0117], ["C", 0.5072, 0.8356, 0.0108], ["C", 0.4998, 0.3316, 0.0118], ["C", 0.6674, 0.665, 0.0142], ["C", 0.8374, 0.0039, 0.0121], ["C", 0.6672, 0.1697, 0.0111], ["C", 0.8349, 0.4997, 0.0118], ["C", 0.0027, 0.837, 0.0119], ["C", 0.9995, 0.3364, 0.0103], ["Si", 0.1686, 0.6671, 0.0467], ["Si", 0.3342, 1.0, 0.0477], ["Si", 0.1667, 0.1675, 0.0478], ["Si", 0.3333, 0.5003, 0.0473], ["Si", 0.501, 0.834, 0.0469], ["Si", 0.4991, 0.3318, 0.0475], ["Si", 0.6653, 0.6663, 0.0494], ["Si", 0.8345, 0.0021, 0.0476], ["Si", 0.6664, 0.1669, 0.0469], ["Si", 0.8334, 0.4978, 0.0483], ["Si", 0.0019, 0.8356, 0.0485], ["Si", 1.0, 0.3339, 0.0466], ["C", 0.1667, 0.5, 0.0598], ["C", 0.3333, 0.8333, 0.0598], ["C", 0.1667, 1.0, 0.0598], ["C", 0.3333, 0.3333, 0.0598], ["C", 0.5, 0.6667, 0.0598], ["C", 0.5, 0.1667, 0.0598], ["C", 0.6667, 0.5, 0.0598], ["C", 0.8333, 0.8333, 0.0598], ["C", 0.6667, 1.0, 0.0598], ["C", 0.8333, 0.3333, 0.0598], ["C", 0.0, 0.6667, 0.0598], ["C", 0.0, 0.1667, 0.0598], ["Si", 0.1667, 0.5, 0.0959], ["Si", 0.3333, 0.8333, 0.0959], ["Si", 0.1667, 1.0, 0.0959], ["Si", 0.3333, 0.3333, 0.0959], ["Si", 0.5, 0.6667, 0.0959], ["Si", 0.5, 0.1667, 0.0959], ["Si", 0.6667, 0.5, 0.0959], ["Si", 0.8333, 0.8333, 0.0959], ["Si", 0.6667, 1.0, 0.0959], ["Si", 0.8333, 0.3333, 0.0959], ["Si", 0.0, 0.6667, 0.0959], ["Si", 0.0, 0.1667, 0.0959], ["C", 0.1667, 0.6667, 0.1079], ["C", 0.3333, 0.0, 0.1079], ["C", 0.1667, 0.1667, 0.1079], ["C", 0.3333, 0.5, 0.1079], ["C", 0.5, 0.8333, 0.1079], ["C", 0.5, 0.3333, 0.1079], ["C", 0.6667, 0.6667, 0.1079], ["C", 0.8333, 0.0, 0.1079], ["C", 0.6667, 0.1667, 0.1079], ["C", 0.8333, 0.5, 0.1079], ["C", 0.0, 0.8333, 0.1079], ["C", 0.0, 0.3333, 0.1079], ["Si", 0.1667, 0.6667, 0.1439], ["Si", 0.3333, 0.0, 0.1439], ["Si", 0.1667, 0.1667, 0.1439], ["Si", 0.3333, 0.5, 0.1439], ["Si", 0.5, 0.8333, 0.1439], ["Si", 0.5, 0.3333, 0.1439], ["Si", 0.6667, 0.6667, 0.1439], ["Si", 0.8333, 0.0, 0.1439], ["Si", 0.6667, 0.1667, 0.1439], ["Si", 0.8333, 0.5, 0.1439], ["Si", 0.0, 0.8333, 0.1439], ["Si", 0.0, 0.3333, 0.1439], ["C", 1.0, 0.5, 0.1558], ["C", 0.1667, 0.8333, 0.1558], ["C", 0.0, 0.0, 0.1558], ["C", 0.1667, 0.3333, 0.1558], ["C", 0.3333, 0.6667, 0.1558], ["C", 0.3333, 0.1667, 0.1558], ["C", 0.5, 0.5, 0.1558], ["C", 0.6667, 0.8333, 0.1558], ["C", 0.5, 1.0, 0.1558], ["C", 0.6667, 0.3333, 0.1558], ["C", 0.8333, 0.6667, 0.1558], ["C", 0.8333, 0.1667, 0.1558], ["Si", 1.0, 0.5, 0.1918], ["Si", 0.1667, 0.8333, 0.1918], ["Si", 0.0, 0.0, 0.1918], ["Si", 0.1667, 0.3333, 0.1918], ["Si", 0.3333, 0.6667, 0.1918], ["Si", 0.3333, 0.1667, 0.1918], ["Si", 0.5, 0.5, 0.1918], ["Si", 0.6667, 0.8333, 0.1918], ["Si", 0.5, 1.0, 0.1918], ["Si", 0.6667, 0.3333, 0.1918], ["Si", 0.8333, 0.6667, 0.1918], ["Si", 0.8333, 0.1667, 0.1918], ["C", 0.1667, 0.6667, 0.2038], ["C", 0.3333, 0.0, 0.2038], ["C", 0.1667, 0.1667, 0.2038], ["C", 0.3333, 0.5, 0.2038], ["C", 0.5, 0.8333, 0.2038], ["C", 0.5, 0.3333, 0.2038], ["C", 0.6667, 0.6667, 0.2038], ["C", 0.8333, 0.0, 0.2038], ["C", 0.6667, 0.1667, 0.2038], ["C", 0.8333, 0.5, 0.2038], ["C", 0.0, 0.8333, 0.2038], ["C", 0.0, 0.3333, 0.2038], ["H", 0.1667, 0.6667, 0.2242], ["H", 0.3333, 0.0, 0.2242], ["H", 0.1667, 0.1667, 0.2242], ["H", 0.3333, 0.5, 0.2242], ["H", 0.5, 0.8333, 0.2242], ["H", 0.5, 0.3333, 0.2242], ["H", 0.6667, 0.6667, 0.2242], ["H", 0.8333, 0.0, 0.2242], ["H", 0.6667, 0.1667, 0.2242], ["H", 0.8333, 0.5, 0.2242], ["H", 0.0, 0.8333, 0.2242], ["H", 0.0, 0.3333, 0.2242], ["O", 0.0213, 0.01, 0.9681], ["Ga", 0.2155, 0.0802, 0.8958], ["Ba", 0.3209, 0.404, 0.7701], ["O", 0.7952, 0.3582, 0.6154], ["O", 0.1054, 0.7989, 0.8032], ["O", 0.6005, 0.0748, 0.7831], ["Ba", 0.5791, 0.4283, 0.8298], ["O", 0.4053, 0.2537, 0.7976], ["Ba", 0.4307, 0.6565, 0.881], ["O", 0.1658, 0.3177, 0.5546], ["O", 0.9363, 0.0682, 0.6094], ["O", 0.4732, 0.8869, 0.8501], ["O", 0.7241, 0.4831, 0.6636], ["Ba", 0.0084, 0.3371, 0.5885], ["O", 0.7216, 0.5214, 0.734], ["O", 0.5548, 0.6715, 0.7576], ["O", 0.3111, 0.1524, 0.5539], ["Ga", 0.665, 0.6792, 0.5675], ["N", 0.7505, 0.6377, 0.792], ["O", 0.788, 0.1918, 0.904], ["Ga", 0.9053, 0.6199, 0.8032], ["O", 0.0225, 0.7754, 0.6268], ["O", 0.5295, 0.5132, 0.9704], ["Ba", 0.3765, 0.6044, 0.5991], ["Ba", 0.1942, 0.6946, 0.9337], ["O", 0.8255, 0.9573, 0.6762], ["O", 0.3046, 0.2343, 0.7328], ["N", 0.3001, 0.0536, 0.8664], ["O", 0.4246, 0.5413, 0.8357], ["O", 0.2048, 0.7614, 0.7457], ["Ba", 0.8234, 0.8227, 0.6335], ["O", 0.833, 0.6892, 0.5525], ["Ba", 0.5533, 0.2611, 0.7571], ["Ba", 0.3643, 0.439, 0.9342], ["O", 0.9173, 0.9839, 0.8264], ["O", 0.4913, 0.0027, 0.9679], ["Ba", 0.4658, 0.2945, 0.692], ["O", 0.9956, 0.5314, 0.7835], ["Ba", 0.0253, 0.0224, 0.5693], ["Ba", 0.2655, 0.9502, 0.6422], ["O", 0.3697, 0.8519, 0.6011], ["Ga", 0.3511, 0.9083, 0.8752], ["N", 0.6809, 0.8493, 0.5567], ["Ba", 0.5003, 0.3152, 0.5842], ["Ba", 0.8113, 0.723, 0.6972], ["Ba", 0.1788, 0.5966, 0.833], ["Ba", 0.9962, 0.8287, 0.8562], ["O", 0.9978, 0.5258, 0.9666], ["Ba", 0.2198, 0.9526, 0.7156], ["Ga", 0.1691, 0.7096, 0.7787], ["O", 0.2285, 0.1226, 0.6715], ["O", 0.0088, 0.5059, 0.5537], ["Ba", 0.9978, 0.2009, 0.9319], ["O", 0.1703, 0.7316, 0.8727], ["O", 0.713, 0.8154, 0.9714], ["O", 0.1605, 0.8355, 0.5538], ["O", 0.6479, 0.6194, 0.6006], ["Ba", 0.0299, 0.1507, 0.7223], ["O", 0.3361, 0.7292, 0.7921], ["O", 0.6708, 0.354, 0.9674], ["O", 0.6169, 0.67, 0.9136], ["O", 0.3557, 0.673, 0.9665], ["O", 0.0382, 0.0621, 0.8862], ["Ba", 0.5849, 0.7676, 0.8089], ["O", 0.3287, 0.6823, 0.5541], ["Ba", 0.7011, 0.1045, 0.684], ["Ga", 0.6801, 0.34, 0.6414], ["O", 0.1918, 0.4809, 0.9051], ["Ba", 0.3915, 0.0076, 0.8155], ["Ba", 0.9535, 0.4384, 0.8819], ["O", 0.8157, 0.1446, 0.9673], ["Ba", 0.6658, 0.0365, 0.5886], ["N", 0.9815, 0.3076, 0.8446], ["Ba", 0.9752, 0.5229, 0.7272], ["Ba", 0.1623, 0.2281, 0.8446], ["Ba", 0.7858, 0.0503, 0.8663], ["Ba", 0.615, 0.8977, 0.938], ["O", 0.0502, 0.7174, 0.6918], ["O", 0.0436, 0.2245, 0.7676], ["O", 0.4864, 0.0013, 0.553], ["Ba", 0.0668, 0.2091, 0.6535], ["O", 0.5043, 0.0822, 0.7162], ["Ga", 0.3251, 0.8444, 0.5678], ["O", 0.6765, 0.341, 0.5545], ["O", 0.1669, 0.8607, 0.9682], ["Ga", 0.7267, 0.6645, 0.7567], ["Ba", 0.497, 0.8727, 0.7496], ["Ba", 0.0178, 0.5532, 0.6556], ["O", 0.4293, 0.8911, 0.9056], ["O", 0.5058, 0.5094, 0.5538], ["Ba", 0.9224, 0.6062, 0.5883], ["O", 0.5406, 0.162, 0.6497], ["N", 0.2833, 0.1433, 0.9278], ["Ba", 0.0072, 0.9676, 0.784], ["O", 0.175, 0.4588, 0.628], ["O", 0.8771, 0.8452, 0.7413], ["O", 0.8448, 0.1592, 0.5535], ["Ba", 0.7657, 0.6412, 0.947], ["Ga", 0.2186, 0.0616, 0.9595], ["Ba", 0.8745, 0.2468, 0.7983], ["O", 0.9541, 0.3164, 0.6941], ["O", 0.8783, 0.5614, 0.8368], ["O", 0.1759, 0.3335, 0.9686], ["Ba", 0.5668, 0.1779, 0.9304]]}, "structure_after_r2scan": {"lattice_angstrom": [[9.228, 5.328, 0.0], [-9.228, 5.328, 0.0], [0.0, 0.0, 52.501]], "sites_fractional": [["Si", 0.0009, 0.5011, 0.5234], ["Si", 0.166, 0.8328, 0.5216], ["Si", 0.9975, 0.9992, 0.5124], ["Si", 0.1624, 0.3335, 0.5248], ["Si", 0.3321, 0.6682, 0.5219], ["Si", 0.3304, 0.1626, 0.5235], ["Si", 0.4966, 0.4956, 0.522], ["Si", 0.6647, 0.8309, 0.5235], ["Si", 0.4983, 0.0003, 0.5219], ["Si", 0.6695, 0.3326, 0.5236], ["Si", 0.8286, 0.6633, 0.5216], ["Si", 0.8327, 0.1652, 0.523], ["C", 0.1655, 0.6671, 0.5098], ["C", 0.331, 0.9991, 0.5099], ["C", 0.1658, 0.1678, 0.5104], ["C", 0.3301, 0.4981, 0.5112], ["C", 0.5005, 0.8341, 0.5102], ["C", 0.4983, 0.3295, 0.511], ["C", 0.6634, 0.6641, 0.5099], ["C", 0.8299, 0.9979, 0.5095], ["C", 0.6664, 0.1653, 0.5106], ["C", 0.8337, 0.5002, 0.5105], ["C", 0.998, 0.8307, 0.5098], ["C", 0.9986, 0.3328, 0.5109], ["Si", 0.1668, 0.6667, 0.4742], ["Si", 0.3337, 0.9999, 0.4742], ["Si", 0.1677, 0.1685, 0.4736], ["Si", 0.3321, 0.4997, 0.4748], ["Si", 0.5, 0.8331, 0.4744], ["Si", 0.5002, 0.3323, 0.4748], ["Si", 0.6652, 0.6654, 0.4743], ["Si", 0.8313, 0.9996, 0.4732], ["Si", 0.6668, 0.167, 0.4746], ["Si", 0.8328, 0.4993, 0.4746], ["Si", 0.9997, 0.8315, 0.473], ["Si", 0.9999, 0.3338, 0.4749], ["C", 0.1667, 0.5, 0.4621], ["C", 0.3333, 0.8333, 0.4621], ["C", 0.1667, 1.0, 0.4621], ["C", 0.3333, 0.3333, 0.4621], ["C", 0.5, 0.6667, 0.4621], ["C", 0.5, 0.1667, 0.4621], ["C", 0.6667, 0.5, 0.4621], ["C", 0.8333, 0.8333, 0.4621], ["C", 0.6667, 1.0, 0.4621], ["C", 0.8333, 0.3333, 0.4621], ["C", 0.0, 0.6667, 0.4621], ["C", 0.0, 0.1667, 0.4621], ["Si", 0.1667, 0.5, 0.4261], ["Si", 0.3333, 0.8333, 0.4261], ["Si", 0.1667, 1.0, 0.4261], ["Si", 0.3333, 0.3333, 0.4261], ["Si", 0.5, 0.6667, 0.4261], ["Si", 0.5, 0.1667, 0.4261], ["Si", 0.6667, 0.5, 0.4261], ["Si", 0.8333, 0.8333, 0.4261], ["Si", 0.6667, 1.0, 0.4261], ["Si", 0.8333, 0.3333, 0.4261], ["Si", 0.0, 0.6667, 0.4261], ["Si", 0.0, 0.1667, 0.4261], ["C", 0.1667, 0.6667, 0.414], ["C", 0.3333, 0.0, 0.414], ["C", 0.1667, 0.1667, 0.414], ["C", 0.3333, 0.5, 0.414], ["C", 0.5, 0.8333, 0.414], ["C", 0.5, 0.3333, 0.414], ["C", 0.6667, 0.6667, 0.414], ["C", 0.8333, 0.0, 0.414], ["C", 0.6667, 0.1667, 0.414], ["C", 0.8333, 0.5, 0.414], ["C", 0.0, 0.8333, 0.414], ["C", 0.0, 0.3333, 0.414], ["Si", 0.1667, 0.6667, 0.3781], ["Si", 0.3333, 0.0, 0.3781], ["Si", 0.1667, 0.1667, 0.3781], ["Si", 0.3333, 0.5, 0.3781], ["Si", 0.5, 0.8333, 0.3781], ["Si", 0.5, 0.3333, 0.3781], ["Si", 0.6667, 0.6667, 0.3781], ["Si", 0.8333, 0.0, 0.3781], ["Si", 0.6667, 0.1667, 0.3781], ["Si", 0.8333, 0.5, 0.3781], ["Si", 0.0, 0.8333, 0.3781], ["Si", 0.0, 0.3333, 0.3781], ["C", 1.0, 0.5, 0.3662], ["C", 0.1667, 0.8333, 0.3662], ["C", 0.0, 0.0, 0.3662], ["C", 0.1667, 0.3333, 0.3662], ["C", 0.3333, 0.6667, 0.3662], ["C", 0.3333, 0.1667, 0.3662], ["C", 0.5, 0.5, 0.3662], ["C", 0.6667, 0.8333, 0.3662], ["C", 0.5, 1.0, 0.3662], ["C", 0.6667, 0.3333, 0.3662], ["C", 0.8333, 0.6667, 0.3662], ["C", 0.8333, 0.1667, 0.3662], ["Si", 1.0, 0.5, 0.3301], ["Si", 0.1667, 0.8333, 0.3301], ["Si", 0.0, 0.0, 0.3301], ["Si", 0.1667, 0.3333, 0.3301], ["Si", 0.3333, 0.6667, 0.3301], ["Si", 0.3333, 0.1667, 0.3301], ["Si", 0.5, 0.5, 0.3301], ["Si", 0.6667, 0.8333, 0.3301], ["Si", 0.5, 1.0, 0.3301], ["Si", 0.6667, 0.3333, 0.3301], ["Si", 0.8333, 0.6667, 0.3301], ["Si", 0.8333, 0.1667, 0.3301], ["C", 0.1667, 0.6667, 0.3181], ["C", 0.3333, 0.0, 0.3181], ["C", 0.1667, 0.1667, 0.3181], ["C", 0.3333, 0.5, 0.3181], ["C", 0.5, 0.8333, 0.3181], ["C", 0.5, 0.3333, 0.3181], ["C", 0.6667, 0.6667, 0.3181], ["C", 0.8333, 0.0, 0.3181], ["C", 0.6667, 0.1667, 0.3181], ["C", 0.8333, 0.5, 0.3181], ["C", 0.0, 0.8333, 0.3181], ["C", 0.0, 0.3333, 0.3181], ["H", 0.1667, 0.6667, 0.2977], ["H", 0.3333, 0.0, 0.2977], ["H", 0.1667, 0.1667, 0.2977], ["H", 0.3333, 0.5, 0.2977], ["H", 0.5, 0.8333, 0.2977], ["H", 0.5, 0.3333, 0.2977], ["H", 0.6667, 0.6667, 0.2977], ["H", 0.8333, 0.0, 0.2977], ["H", 0.6667, 0.1667, 0.2977], ["H", 0.8333, 0.5, 0.2977], ["H", 0.0, 0.8333, 0.2977], ["H", 0.0, 0.3333, 0.2977], ["Si", 0.0009, 0.5017, 0.997], ["Si", 0.1664, 0.8306, 0.9993], ["Si", 0.0002, 0.0008, 0.9994], ["Si", 0.1678, 0.3357, 0.9985], ["Si", 0.3393, 0.6671, 0.9973], ["Si", 0.3348, 0.1673, 0.0075], ["Si", 0.4995, 0.5001, 0.0004], ["Si", 0.6799, 0.8319, 0.0001], ["Si", 0.5031, 0.0004, 0.998], ["Si", 0.6653, 0.3316, 0.9978], ["Si", 0.833, 0.6649, 0.0086], ["Si", 0.8297, 0.1635, 0.9973], ["C", 0.1699, 0.6672, 0.0105], ["C", 0.3329, 0.9978, 0.0116], ["C", 0.1665, 0.1664, 0.012], ["C", 0.3336, 0.5003, 0.0116], ["C", 0.507, 0.834, 0.0104], ["C", 0.5017, 0.3337, 0.0123], ["C", 0.6657, 0.6628, 0.0142], ["C", 0.8382, 0.0028, 0.012], ["C", 0.6663, 0.1674, 0.011], ["C", 0.8332, 0.4975, 0.0117], ["C", 0.0015, 0.8342, 0.012], ["C", 0.9988, 0.3334, 0.0101], ["Si", 0.1676, 0.666, 0.0468], ["Si", 0.3339, 0.9988, 0.0483], ["Si", 0.1657, 0.1672, 0.0484], ["Si", 0.3327, 0.5004, 0.0473], ["Si", 0.5019, 0.8338, 0.0467], ["Si", 0.5007, 0.3336, 0.0485], ["Si", 0.6652, 0.666, 0.0493], ["Si", 0.8341, 0.0014, 0.0475], ["Si", 0.6669, 0.1665, 0.0469], ["Si", 0.8333, 0.4979, 0.0482], ["Si", 0.0006, 0.834, 0.0486], ["Si", 0.9999, 0.3339, 0.0465], ["C", 0.1667, 0.5, 0.0598], ["C", 0.3333, 0.8333, 0.0598], ["C", 0.1667, 1.0, 0.0598], ["C", 0.3333, 0.3333, 0.0598], ["C", 0.5, 0.6667, 0.0598], ["C", 0.5, 0.1667, 0.0598], ["C", 0.6667, 0.5, 0.0598], ["C", 0.8333, 0.8333, 0.0598], ["C", 0.6667, 1.0, 0.0598], ["C", 0.8333, 0.3333, 0.0598], ["C", 0.0, 0.6667, 0.0598], ["C", 0.0, 0.1667, 0.0598], ["Si", 0.1667, 0.5, 0.0959], ["Si", 0.3333, 0.8333, 0.0959], ["Si", 0.1667, 1.0, 0.0959], ["Si", 0.3333, 0.3333, 0.0959], ["Si", 0.5, 0.6667, 0.0959], ["Si", 0.5, 0.1667, 0.0959], ["Si", 0.6667, 0.5, 0.0959], ["Si", 0.8333, 0.8333, 0.0959], ["Si", 0.6667, 1.0, 0.0959], ["Si", 0.8333, 0.3333, 0.0959], ["Si", 0.0, 0.6667, 0.0959], ["Si", 0.0, 0.1667, 0.0959], ["C", 0.1667, 0.6667, 0.1079], ["C", 0.3333, 0.0, 0.1079], ["C", 0.1667, 0.1667, 0.1079], ["C", 0.3333, 0.5, 0.1079], ["C", 0.5, 0.8333, 0.1079], ["C", 0.5, 0.3333, 0.1079], ["C", 0.6667, 0.6667, 0.1079], ["C", 0.8333, 0.0, 0.1079], ["C", 0.6667, 0.1667, 0.1079], ["C", 0.8333, 0.5, 0.1079], ["C", 0.0, 0.8333, 0.1079], ["C", 0.0, 0.3333, 0.1079], ["Si", 0.1667, 0.6667, 0.1439], ["Si", 0.3333, 0.0, 0.1439], ["Si", 0.1667, 0.1667, 0.1439], ["Si", 0.3333, 0.5, 0.1439], ["Si", 0.5, 0.8333, 0.1439], ["Si", 0.5, 0.3333, 0.1439], ["Si", 0.6667, 0.6667, 0.1439], ["Si", 0.8333, 0.0, 0.1439], ["Si", 0.6667, 0.1667, 0.1439], ["Si", 0.8333, 0.5, 0.1439], ["Si", 0.0, 0.8333, 0.1439], ["Si", 0.0, 0.3333, 0.1439], ["C", 1.0, 0.5, 0.1558], ["C", 0.1667, 0.8333, 0.1558], ["C", 0.0, 0.0, 0.1558], ["C", 0.1667, 0.3333, 0.1558], ["C", 0.3333, 0.6667, 0.1558], ["C", 0.3333, 0.1667, 0.1558], ["C", 0.5, 0.5, 0.1558], ["C", 0.6667, 0.8333, 0.1558], ["C", 0.5, 1.0, 0.1558], ["C", 0.6667, 0.3333, 0.1558], ["C", 0.8333, 0.6667, 0.1558], ["C", 0.8333, 0.1667, 0.1558], ["Si", 1.0, 0.5, 0.1918], ["Si", 0.1667, 0.8333, 0.1918], ["Si", 0.0, 0.0, 0.1918], ["Si", 0.1667, 0.3333, 0.1918], ["Si", 0.3333, 0.6667, 0.1918], ["Si", 0.3333, 0.1667, 0.1918], ["Si", 0.5, 0.5, 0.1918], ["Si", 0.6667, 0.8333, 0.1918], ["Si", 0.5, 1.0, 0.1918], ["Si", 0.6667, 0.3333, 0.1918], ["Si", 0.8333, 0.6667, 0.1918], ["Si", 0.8333, 0.1667, 0.1918], ["C", 0.1667, 0.6667, 0.2038], ["C", 0.3333, 0.0, 0.2038], ["C", 0.1667, 0.1667, 0.2038], ["C", 0.3333, 0.5, 0.2038], ["C", 0.5, 0.8333, 0.2038], ["C", 0.5, 0.3333, 0.2038], ["C", 0.6667, 0.6667, 0.2038], ["C", 0.8333, 0.0, 0.2038], ["C", 0.6667, 0.1667, 0.2038], ["C", 0.8333, 0.5, 0.2038], ["C", 0.0, 0.8333, 0.2038], ["C", 0.0, 0.3333, 0.2038], ["H", 0.1667, 0.6667, 0.2242], ["H", 0.3333, 0.0, 0.2242], ["H", 0.1667, 0.1667, 0.2242], ["H", 0.3333, 0.5, 0.2242], ["H", 0.5, 0.8333, 0.2242], ["H", 0.5, 0.3333, 0.2242], ["H", 0.6667, 0.6667, 0.2242], ["H", 0.8333, 0.0, 0.2242], ["H", 0.6667, 0.1667, 0.2242], ["H", 0.8333, 0.5, 0.2242], ["H", 0.0, 0.8333, 0.2242], ["H", 0.0, 0.3333, 0.2242], ["O", 0.0209, 0.0042, 0.9682], ["Ga", 0.2125, 0.0507, 0.894], ["Ba", 0.3118, 0.3886, 0.772], ["O", 0.8199, 0.4138, 0.6208], ["O", 0.0848, 0.7679, 0.8032], ["O", 0.59, 0.0581, 0.7819], ["Ba", 0.5602, 0.3879, 0.8292], ["O", 0.3661, 0.2098, 0.7981], ["Ba", 0.419, 0.6245, 0.8804], ["O", 0.1575, 0.3206, 0.5557], ["O", 0.8969, 0.0522, 0.6087], ["O", 0.4733, 0.8579, 0.8495], ["O", 0.6898, 0.5224, 0.6629], ["Ba", 0.9538, 0.3225, 0.5883], ["O", 0.697, 0.4958, 0.7296], ["O", 0.5595, 0.6654, 0.7574], ["O", 0.3117, 0.1542, 0.5541], ["Ga", 0.662, 0.6654, 0.5673], ["N", 0.7157, 0.5605, 0.7892], ["O", 0.7818, 0.1719, 0.9026], ["Ga", 0.8873, 0.5813, 0.8021], ["O", 0.0296, 0.8308, 0.624], ["O", 0.5199, 0.5089, 0.9704], ["Ba", 0.3406, 0.549, 0.5923], ["Ba", 0.1761, 0.6577, 0.9326], ["O", 0.8102, 0.959, 0.6765], ["O", 0.2994, 0.2352, 0.7334], ["N", 0.3061, 0.0314, 0.8657], ["O", 0.411, 0.5088, 0.8337], ["O", 0.1984, 0.7515, 0.746], ["Ba", 0.7913, 0.7973, 0.6338], ["O", 0.8307, 0.6772, 0.5529], ["Ba", 0.5423, 0.2468, 0.7577], ["Ba", 0.3584, 0.4065, 0.934], ["O", 0.8878, 0.9357, 0.8239], ["O", 0.4846, 0.9973, 0.9678], ["Ba", 0.4611, 0.3055, 0.6933], ["O", 0.9909, 0.5067, 0.7824], ["Ba", 0.0251, 0.0339, 0.5712], ["Ba", 0.2569, 0.9444, 0.6468], ["O", 0.3412, 0.8185, 0.6011], ["Ga", 0.3494, 0.8798, 0.8741], ["N", 0.6761, 0.8335, 0.5558], ["Ba", 0.5084, 0.3011, 0.5844], ["Ba", 0.8181, 0.7337, 0.6969], ["Ba", 0.1797, 0.564, 0.8309], ["Ba", 0.9927, 0.7949, 0.853], ["O", 0.9893, 0.5165, 0.9669], ["Ba", 0.2145, 0.9492, 0.717], ["Ga", 0.1593, 0.6891, 0.7785], ["O", 0.2109, 0.1109, 0.6755], ["O", 0.0103, 0.5089, 0.5539], ["Ba", 0.9855, 0.1892, 0.9315], ["O", 0.1683, 0.704, 0.87], ["O", 0.7206, 0.8125, 0.9714], ["O", 0.1593, 0.8349, 0.5533], ["O", 0.6292, 0.6054, 0.6004], ["Ba", 0.041, 0.171, 0.7196], ["O", 0.3296, 0.7114, 0.7913], ["O", 0.6605, 0.3467, 0.9675], ["O", 0.5985, 0.6328, 0.9137], ["O", 0.3475, 0.667, 0.9666], ["O", 0.033, 0.0238, 0.8854], ["Ba", 0.5884, 0.7437, 0.8083], ["O", 0.3294, 0.6817, 0.5529], ["Ba", 0.6921, 0.1145, 0.6817], ["Ga", 0.6769, 0.3839, 0.6423], ["O", 0.1824, 0.4534, 0.9068], ["Ba", 0.385, 0.9765, 0.8148], ["Ba", 0.9418, 0.4111, 0.8785], ["O", 0.8098, 0.1408, 0.9671], ["Ba", 0.6457, 0.9852, 0.5883], ["N", 0.9791, 0.2771, 0.8433], ["Ba", 0.9612, 0.5285, 0.7266], ["Ba", 0.1556, 0.1901, 0.8416], ["Ba", 0.7813, 0.0206, 0.8654], ["Ba", 0.5818, 0.8557, 0.9397], ["O", 0.0613, 0.7204, 0.6891], ["O", 0.0359, 0.2044, 0.7663], ["O", 0.4829, 0.9957, 0.5533], ["Ba", 0.0424, 0.1707, 0.6507], ["O", 0.4979, 0.0778, 0.7148], ["Ga", 0.3195, 0.837, 0.5677], ["O", 0.6813, 0.3335, 0.5543], ["O", 0.1601, 0.8428, 0.968], ["Ga", 0.7148, 0.6299, 0.7556], ["Ba", 0.4878, 0.8565, 0.7485], ["Ba", 0.0373, 0.5278, 0.6567], ["O", 0.4179, 0.856, 0.9049], ["O", 0.5028, 0.4977, 0.5534], ["Ba", 0.9647, 0.6471, 0.5892], ["O", 0.5365, 0.1995, 0.6469], ["N", 0.2801, 0.1116, 0.9268], ["Ba", 0.0127, 0.956, 0.7821], ["O", 0.1471, 0.4187, 0.625], ["O", 0.8874, 0.7996, 0.7432], ["O", 0.8333, 0.1427, 0.5533], ["Ba", 0.7559, 0.618, 0.9476], ["Ga", 0.1733, 0.0026, 0.9526], ["Ba", 0.8633, 0.2238, 0.7969], ["O", 0.9497, 0.3263, 0.6914], ["O", 0.861, 0.5261, 0.836], ["O", 0.1713, 0.3232, 0.9683], ["Ba", 0.5779, 0.166, 0.9306]]}, "definitions": "The barrier for holes is the channel's valence edge less the insulator's, and that for electrons is the insulator's conduction edge less the channel's. By our own rule, the glass's valence edge passes over one filled level for every 20 anions, which in oxides usually puts it 0.2 to 0.7 eV under the highest, and with nitrogen can put it further. Its conduction edge passes over up to as many empty levels that are spread over fewer than ten atoms.", "run_times": ["r²SCAN and HSE06 on the channel's crystal (8 atoms): 8 s on 16 vCPUs (Intel Xeon).", "melt, quench and vibrations of the glass with PET-MAD, 6 runs (94 atoms): 1,491 to 1,587 s each on 4 vCPUs (AMD EPYC).", "r²SCAN relaxation of the glass in the DFT code, 6 runs (94 atoms): 520 to 1,796 s each on 16 vCPUs (Intel Xeon).", "levels of the glass in the DFT code, once with HSE06 and twice with dielectric-dependent PBE0, 6 runs (94 atoms): 467 to 1,024 s each on 16 vCPUs (Intel Xeon).", "melt and quench of the insulator on the channel with PET-MAD, 10 runs (272 atoms): 1,124 to 1,626 s each on 16 vCPUs (AMD EPYC).", "r²SCAN relaxation of the stack in the DFT code, 10 runs (368 atoms): 373 to 960 s each on 16 vCPUs (Intel Xeon)."]}